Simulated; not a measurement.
{"formula": "LaPd6Ga4", "space_group": "P-6m2", "property": "surface energy and work function", "of": {"face": "(1 0 -1 0)", "terminations": ["half a plane of La, with 2 Pd at 1.27 Å beneath it as cut", "half a plane of La, with Pd at 0.42 Å beneath it as cut"]}, "method": {"name": "r²SCAN on a slab", "program": "dft", "known_error": "In our r²SCAN tests, work functions were 0.2 eV too low on average and up to 0.7 (37 faces of 16 crystals), and five elements' mean surface energies within 21% of measurement; compounds' are untested."}, "notes": ["The surface stress is rough: in our test on one face of a metal, it went from 0.8 to 1.9 N/m with the mesh and the thickness.", "The cut leaves half of one plane on each side, and a face that ends in a whole plane can have very different values.", "The slab's two sides differ, so its energy and stress are their means, and any pair of numbers is in the order of the terminations.", "The slab is bare and stoichiometric. A learned potential (PET-OMat) chose its cut and starting positions, from which r²SCAN relaxed it, with its middle held. A reconstruction may have been missed, and no other thickness was tried."], "values": {"mean_surface_energy_J_per_m2": 1.43, "work_function_eV": [3.31, 3.67], "mean_tensile_surface_stress_averaged_over_directions_N_per_m": 1.5, "outer_atoms_move_out_from_slab_middle_A": [{"La": -0.37}, {"La": -0.31}]}, "structure": {"cell": {"a": 7.299, "c": 3.975}, "sites": [["La", "1a", 0, 0, 0], ["Pd", "3j", 0.5334, 0.4666, 0], ["Pd", "3k", 0.2009, 0.7991, 0.5], ["Ga", "1c", "1/3", "2/3", 0], ["Ga", "3k", 0.7978, 0.2022, 0.5]], "relaxed_in": "r²SCAN", "starting_structure": "a calculated one from the Alexandria database", "slab": {"atoms": 44, "thickness_A": 12.6, "surface_cell": {"a": 3.97, "b": 14.6, "gamma": 90.0}}}, "ground_state": {"method": "r²SCAN", "program": "dft", "energy_above_hull_meV_per_atom": 0, "magnetic_order": "none"}, "notes_on_the_results": {"notes": ["The cut breaks 20.7 La–Pd (3.22 to 3.67 Å), 13.8 Pd–Pd (2.99 Å), 10.3 La–Ga (3.24 Å) and 10.3 Pd–Ga (2.53 to 2.55 Å) bonds per nm², for the two new faces together.", "Another cut of this face gives 1.43 J/m², as the mean of its two sides."]}, "run_times": {"this_property": ["The learned potential PET-OMat, first guess at the structure, which DFT may not use (11 atoms): 7 s on 4 vCPUs (AMD EPYC).", "The learned potential PET-OMat, screening and relaxations of candidate slabs, 3 runs (at most 112 atoms): from 27 s (1 face) to 4.0 min (11 faces) on 16 vCPUs (AMD EPYC), summing to 5.9 min.", "r²SCAN relaxation in a fixed cell, 4 runs (cell with vacuum): from 16 s (33 atoms, 25 k-points, 4 steps) to 1.7 min (55 atoms, 25 k-points, 6 steps) on 16 vCPUs (AMD EPYC), summing to 3.1 min.", "r²SCAN single point, 6 runs: from 19 s (33 atoms, 64 k-points, cell with vacuum) to 2.0 min (22 atoms, 616 k-points) on 16 vCPUs, summing to 5.8 min.", "r²SCAN single point, 2 runs (11 atoms): 21 s (1,088 k-points) and 76 s (1,232 k-points) on 4 vCPUs (AMD EPYC).", "Together these used 4.1 vCPU-hours.", "These runs were for 4 cuts of its faces together."]}}